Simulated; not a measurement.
{"formula": "InAs", "space_group": "F-43m", "property": "a dopant's or impurity's charge states, levels and formation energy", "of": {"defect": "interstitial F"}, "series": ["Guests between the atoms in InAs (F-43m)", "F between the atoms in different crystals"], "results": {"r²SCAN+rVV10": {"method": {"name": "r²SCAN+rVV10 supercell at one k-point, searched from several starting structures in PBEsol, corrected for its size, and set against HSE06's band edges, with the energies of the states that are stable or nearly so from a larger supercell of 128 atoms at four k-points", "program": "VASP 6.6.1 for the supercells and the alignment of the band edges, and our DFT code for the host's permittivities, gap in HSE06 and competing phases, with our own scripts for the search, the relaxations and the size correction", "known_error": "As it's run here, against 10 measured levels of interstitials (all in Si or Ge), this method was 0.08 eV off on average, or 7% of the gap (18% at worst), where guessing mid-gap is 27% off. Any that it didn't find in the gap (2) count as at its edge. That passed our mark. For impurities of all sorts it missed our pass mark in Ge, since it lacked over a fifth of the levels and it often mistook the change from one guest to another: 29 levels were 24% of the gap off on average, and mostly too high. The tests of the method as it's run here weren't blind: the calculation, and our rules for which values count, were refined after results on those cases had been seen, though nothing was fitted to them. Formation energies were checked only for 8 interstitial 3d metals in Si, and were 0.43 eV (16%) from measured ones on average, and mostly too low.", "formation_energies": "They are VASP's, all raised by 0.03 eV, which is our DFT code's difference from it on single points at a charge of −1, each with its own elements. That is because VASP's PAW files here are lighter."}, "values": {"host_band_gap_in_HSE06_eV": 0.43, "stable_charges": [0, -1], "transition_levels": [{"charges": "0/-1", "rests_on": "a hydrogen-like model with r²SCAN's band mass", "above_valence_band_eV": 0.02, "below_conduction_band_eV": 0.4, "kind": "shallow acceptor"}], "formation_energy_with_fermi_level_at_valence_band_top_eV": {"+1": 1.5, "0": 1.23, "-1": 1.25}, "formation_energy_with_fermi_level_in_mid_gap_eV": 1.04, "growth_for_these_energies": {"favours_the_defect": "most", "chemical_potentials_from_elements_at_0_K_eV": {"F": -3.54}, "in_equilibrium_with": ["elemental As", "solid InF₃ from the Materials Project"]}}, "bader_charges": {"method": "Bader's partition of r²SCAN+rVV10's density in our DFT code, on VASP's structures and spins, in units of e. They are usually much smaller than formal charges.", "by_the_cell's_charge": {"−1": {"guest": -0.85, "nearest_neighbours": [{"element": "In", "count": 4, "mean_charge": 0.97, "in_the_perfect_crystal": 0.84}]}}}, "second_code": {"method": "Our DFT code repeated the stable states in r²SCAN+rVV10 as single points on VASP's structures and spins, with its own PAW files and its own energies of the elements. It then searched each for a lower electronic state, with the spin free and the atoms held. The structures, the band edges, any change in a larger supercell and any hydrogen-like estimate are taken from the first calculation, so those aren't checked.", "formation_energy_from_the_elements_in_mid_gap": {"VASP_eV": -2.54, "dft_eV": -2.51, "difference_as_percent": 1.1}, "search_by_charge": {"−1": "It found no state more than 0.05 eV lower."}}}, "HSE06": {"method": {"name": "HSE06 supercell at one k-point, with the atoms relaxed from where r²SCAN+rVV10 left them after a search in PBEsol, and corrected for its size, with r²SCAN+rVV10's changes of energy in a larger supercell of 128 atoms at four k-points", "program": "Our DFT code, after the semilocal runs in VASP 6.6.1, with our own scripts for the search, the relaxations and the size correction", "known_error": "As it's run here, against 9 measured levels of interstitials (all in Si or Ge), this method was 0.13 eV off on average, or 12% of the gap (28% at worst), where guessing mid-gap is 26% off. Any that it didn't find in the gap (2) count as at its edge. That missed our pass mark, since it lacked over a fifth of the levels. It gave no value for 1 more. For impurities of all sorts it missed our pass mark in Ge, since it lacked over a fifth of the levels and it often mistook the change from one guest to another: 30 levels were 24% of the gap off on average, and mostly too high. The tests of the method as it's run here weren't blind: the calculation, and our rules for which values count, were refined after results on those cases had been seen, though nothing was fitted to them."}, "values": {"host_band_gap_eV": 0.43, "stable_charges": [1, -1], "further_charges_may_be_stable": true, "transition_levels": [{"charges": "+1/-1", "above_valence_band_eV": 0.04, "below_conduction_band_eV": 0.39}]}}, "DD-RSH-CAM": {"method": {"name": "DD-RSH-CAM supercell at one k-point, with the atoms relaxed from where r²SCAN+rVV10 left them after a search in PBEsol, and corrected for its size, with r²SCAN+rVV10's changes of energy in a larger supercell of 128 atoms at four k-points", "program": "Our DFT code, after the semilocal runs in VASP 6.6.1, with our own scripts for the search, the relaxations and the size correction", "known_error": "As it's run here, against 9 measured levels of interstitials (all in Si or Ge), this method was 0.23 eV off on average, or 20% of the gap (54% at worst), and mostly too high, where guessing mid-gap is 26% off. Any that it didn't find in the gap (2) count as at its edge. That missed our pass mark, since it lacked over a fifth of the levels. It gave no value for 1 more. For impurities of all sorts it missed our pass mark in Ge, since it lacked over a fifth of the levels and it often mistook the change from one guest to another: 30 levels were 23% of the gap off on average, and mostly too high. The tests of the method as it's run here weren't blind: the calculation, and our rules for which values count, were refined after results on those cases had been seen, though nothing was fitted to them."}, "values": {"host_band_gap_eV": 0.53, "stable_charges": [1, -1], "further_charges_may_be_stable": true, "transition_levels": [{"charges": "+1/-1", "above_valence_band_eV": 0.05, "below_conduction_band_eV": 0.49}]}}}, "agreement": "The functionals r²SCAN+rVV10, HSE06 and DD-RSH-CAM agree that this defect can turn negative (an acceptor level), but not on whether it can also turn positive (a donor level): in r²SCAN+rVV10 it is stable at a charge of 0 and −1; in HSE06 and DD-RSH-CAM at +1 and −1. A level counts here however deep it is, and needn't dope the crystal. Further charges may be stable in HSE06 and DD-RSH-CAM. The one level that can be compared is (+1/−1): HSE06 and DD-RSH-CAM put it 9% and 9% of the way up their gaps, and differ by under 1% of the gap. These results aren't independent: the hybrids start from r²SCAN+rVV10's structures and spins, or from each other's, and try no other charge, and r²SCAN+rVV10 takes HSE06's band edges.", "formation_energy_from_the_elements_in_mid_gap": {"about": "The guest comes from its element at 0 K, and any atom that it replaces returns to its own, so no compound limits their chemical potentials. The Fermi level is in the middle of HSE06's gap, and each method has its own lowest charge there. The elements have r²SCAN's structures and magnetic orders in each method, but for weak moments and moves worth under 0.05 eV, and any change that r²SCAN found in a larger supercell is added in each. Unless it's noted otherwise, the r²SCAN and rev-vdW-DF2 values are VASP's, shifted by our DFT code's difference from it on single points in r²SCAN. The HSE06 value comes from the same code and supercells as its levels, with no dispersion forces. The rev-vdW-DF2 value comes from single points in VASP on r²SCAN's structures and spins, at each charge within 0.5 eV of the lowest in r²SCAN. HSE06's and rev-vdW-DF2's formation energies haven't been checked against measurements.", "r²SCAN+rVV10": {"program": "VASP, shifted towards our DFT code", "charge": -1, "energy_eV": -2.51}, "HSE06": {"program": "our DFT code", "charge": -1, "energy_eV": -2.0, "by_charge_with_fermi_level_at_valence_band_top_eV": {"+1": -1.86, "−1": -1.79}}, "rev-vdW-DF2": {"program": "VASP, shifted towards our DFT code", "charge": -1, "energy_eV": -2.3}, "agreement": {"on_the_sign": "they agree", "spread_eV": 0.51, "spread_as_percent_of_the_mean_size": 22}}, "explaining_quantities": {"about": "These are for the first supercell, and the charges that came out stable, except those whose energy is only an estimate. Each functional relaxes from the last one's structure, and stops once it's predicted to gain under 8 meV more (16 in r²SCAN, after its first step), so distances may be a few hundredths of an Å off its own minimum, or still the last one's. One k-point can split bonds that should be equal, by as much as 6% for a soft centre in a narrow gap, and so a splitting of that size doesn't show a real distortion. A guest's move off its site may be false too. Orbitals are Kohn–Sham ones at the supercell's one k-point, which misses the band edges, and count from that functional's own valence-band top with no correction for the cell's charge, so they aren't transition levels. The nearest atoms needn't all be bonded.", "host_band_edges_on_r²SCAN+rVV10's_structure_with_the_mean_potentials_aligned": {"r²SCAN+rVV10": {"valence_band_top_eV": 0.0, "conduction_band_bottom_eV": 0.13}, "HSE06": {"valence_band_top_eV": -0.16, "conduction_band_bottom_eV": 0.26}}, "host_static_permittivity_in_HSE06_principal_values": [14.7, 14.7, 14.7], "r²SCAN+rVV10": {"moments_and_shares": "within VASP's atomic spheres", "by_charge": {"-1": {"no_atom_moved_in_this_functional": true, "nearest_atoms_Å": {"In": [2.42, 2.42, 2.47, 2.49]}, "largest_move_of_a_host_atom_Å": 0.2, "the_cell's_moment_μB": 0, "highest_filled_orbital": {"eV": -0.06, "percent_on_the_guest": 0}, "lowest_empty_orbital": {"eV": 1.58, "percent_on_the_guest": 0}}}}, "HSE06": {"moments_and_shares": "Hirshfeld's and Voronoi's, in our DFT code", "by_charge": {"+1": {"nearest_atoms_Å": {"As": [1.89, 3.21], "In": [2.16, 3.15]}, "largest_move_of_a_host_atom_Å": 0.64, "the_cell's_moment_μB": 0, "highest_filled_orbital": {"eV": -0.28, "percent_on_the_guest": 0}, "lowest_empty_orbital": {"eV": 1.88, "percent_on_the_guest": 0}}, "-1": {"nearest_atoms_Å": {"In": [2.43, 2.43, 2.48, 2.5]}, "largest_move_of_a_host_atom_Å": 0.19, "the_cell's_moment_μB": 0, "highest_filled_orbital": {"eV": -0.13, "percent_on_the_guest": 0}, "lowest_empty_orbital": {"eV": 1.98, "percent_on_the_guest": 0}}}}, "DD-RSH-CAM": {"moments_and_shares": "Hirshfeld's and Voronoi's, in our DFT code", "by_charge": {"+1": {"nearest_atoms_Å": {"As": [1.84, 3.22], "In": [2.13, 3.17]}, "largest_move_of_a_host_atom_Å": 0.61, "the_cell's_moment_μB": 0, "highest_filled_orbital": {"eV": -0.27, "percent_on_the_guest": 0}, "lowest_empty_orbital": {"eV": 1.96, "percent_on_the_guest": 0}}, "-1": {"nearest_atoms_Å": {"In": [2.42, 2.42, 2.48, 2.5]}, "largest_move_of_a_host_atom_Å": 0.2, "the_cell's_moment_μB": 0, "highest_filled_orbital": {"eV": -0.11, "percent_on_the_guest": 0}, "lowest_empty_orbital": {"eV": 2.06, "percent_on_the_guest": 0}}}}}, "structure": {"host": {"relaxed_in": "r²SCAN+rVV10", "relaxed_by": "our DFT code", "cell": {"a": 6.082}, "sites": [["In", "4a", 0, 0, 0], ["As", "4c", 0.25, 0.25, 0.25]], "starting_structure": "a measured one from the Crystallography Open Database"}, "defect_in_r²SCAN+rVV10": {"supercell_vectors_Å": [[9.123, 0.0, -9.123], [0.0, 9.123, -9.123], [9.123, 9.123, 0.0]], "the_16_nearest_atoms_from_the_guest_by_charge_Å": {"-1": [["In", 1.4, 1.39, 1.4], ["In", -1.39, 1.39, -1.41], ["In", -1.42, -1.44, 1.42], ["In", 1.44, -1.45, -1.44], ["As", 0.0, -0.02, 3.11], ["As", -3.11, -0.02, 0.0], ["As", 0.0, 3.12, -0.01], ["As", 3.12, -0.02, -0.01], ["As", 0.01, -0.02, -3.12], ["As", 0.0, -3.12, -0.01], ["In", -4.58, 1.52, 1.52], ["In", -1.52, 1.52, 4.59], ["In", -1.52, 4.59, 1.52], ["In", -4.58, -1.54, -1.53], ["In", 1.53, -1.54, 4.58], ["In", 1.53, 1.51, -4.59]]}}}, "notes": {"on all the methods": ["Charges from +1 to −1 were calculated, in a supercell of 54 atoms whose images lie 12.9 Å apart. There, at one mean-value k-point, away from Γ, VASP relaxed 37 defect structures with PBEsol, and then, with r²SCAN+rVV10, the best at each charge that the defect held. A relaxation stops, often at its first step in the second functional, once it is predicted to gain under 4 meV more in the first or 8 meV in the second (16 after its first step), and that gain is counted. One that runs out of steps may have up to 50 meV left. The size correction (after Kumagai and Oba) uses a static permittivity of 14.7, from our DFT code's perturbation theory with HSE06. Of the structures in PBEsol, 24 began from random places, at charges of +1 and −1, and five of these came to no usable end. Where PBEsol left other forms near the best there, the lowest few were relaxed in r²SCAN+rVV10 too. Last, two in PBEsol began from the best structure of a nearby charge. That stage found no clearly lower state that is counted.", "Only its likeliest places and some random ones were calculated, so a lower one may have been missed.", "A guest that takes a host atom's site, and leaves that atom between the others, can count as this defect too, but the search often misses such forms. The values aren't compared with those of the two as separate defects, which may cost less.", "Only the nearest neighbours are listed, so longer bonds may be left out.", "Every value leaves out spin–orbit coupling, which in r²SCAN+rVV10 narrows the host's gap by 0.11 eV (80%).", "The host was relaxed with its symmetry kept. On a coarser k-mesh that both codes took, VASP's gap with the supercell's PAW files differs from our DFT code's in HSE06 by −0.006 eV (−1.5%), and in DD-RSH-CAM by −0.042 eV (−7.8%). The conduction-band bottom is set by our DFT code's gap, so depths below it from VASP's cells would change by as much against VASP's own.", "DD-RSH-CAM's share of exact exchange comes from the electronic permittivity in HSE06, since r²SCAN nearly closes the gap, and wasn't made self-consistent. Fitted to the screening in the random-phase approximation on r²SCAN's bands, its inverse range is 1.17 Å⁻¹.", "Spin–orbit coupling closes the host's gap in r²SCAN, or nearly does, and may invert its bands, so that gap's change may understate how far the edges move.", "The search can still miss a lower structure. In 91 settled defects of a random sample, twelve further random starting structures at each charge that they held lowered the least energy at some Fermi level by over 0.1 eV in 11, in r²SCAN's first supercell. The median of those falls was 0.4 eV (17% of the gap), and the largest 1.9 eV. Counting unstable charges too, 27 of 424 states fell by over 0.1 eV. This record's values include no such further random structures.", "To scale any error here, 0.1 eV is 23% of this crystal's gap in HSE06. The tests and other runs of ours that the methods' notes cite mostly used earlier builds of the programs."], "on r²SCAN+rVV10": ["Aligned by the mean electrostatic potential, HSE06's valence-band top lies 0.16 eV below r²SCAN+rVV10's, and its conduction-band bottom 0.14 eV above r²SCAN+rVV10's, whose gap is 0.13 eV with the supercell's settings. Unless it is said below, a deep level stays put while those edges move, so its depth changes by that edge's shift.", "With r²SCAN+rVV10, VASP also relaxed the states that are stable or nearly so in a larger supercell, of 128 atoms whose images lie 17.2 Å apart, and corrected them likewise. That changed their energies by +0.26 eV at +1 and −0.02 eV at −1. In that cell they and the perfect crystal were last relaxed with four k-points in place of one, which by itself changed their energies by up to 0.11 eV. The results include those changes, while the structures are the first cell's. Any other charge takes the change of the nearest one that was repeated. Counting from the valence-band top, the first cell alone gave (+1/0) at 0.01 eV; (0/−1) shallow, about 0.023 eV from the valence-band top by a hydrogen-like model.", "The level (0/−1) is shallow: no deeper state of its hole was found by a search that began in PBEsol, and a hydrogen-like model with a calculated band mass of 0.37 free-electron masses binds it by roughly 0.023 eV. No positive state was found to be stable in the gap (though the crossing (+1/−1) lies only 0.12 eV inside the valence band).", "At a charge of −1, it has 4 In at 2.42 to 2.49 Å.", "At a charge of +1 it or the atoms near it can rearrange, but the best such structure that was found misses being stable by 0.27 eV where it comes nearest: it has 1 As at 1.90 Å and 1 In at 2.16 Å.", "From its element at 0 K, whatever else that would form, it costs 3.54 eV less.", "F₂ is taken as no richer than at 1000 K and 1 bar, and all else is at 0 K.", "The chemical potentials rest on energies at 0 K in r²SCAN+rVV10, by our DFT code, of the elements, the host and any competing phases, each relaxed within its symmetry and searched for lower magnetic states in small cells. Those phases were picked from lists of known and predicted crystals by earlier calculations and learned potentials' estimates, so one may have been missed. Unmeasured cells that seem to be only the host with a little of the guest weren't counted."], "on HSE06": ["Our DFT code then relaxed the perfect cell and three of the defect's structures in HSE06, on the same lattice but without dispersion forces. The perfect cell's atoms hardly moved. The valence-band top is the perfect cell's highest level, moved by HSE06's step from its k-point to the true top, and the gap of 0.4 eV is HSE06's by our DFT code.", "At each structure's end our DFT code searched for a lower electronic state, with the net spin free. The atoms were held in that search, so it can miss a state that is lower only once they have moved. For the states that count it found none more than 0.03 eV lower.", "With r²SCAN+rVV10, VASP also relaxed the states that are stable or nearly so in a larger supercell, of 128 atoms whose images lie 17.2 Å apart, and corrected them likewise. That changed their energies by +0.26 eV at +1 and −0.02 eV at −1. In that cell they and the perfect crystal were last relaxed with four k-points in place of one, which by itself changed their energies by up to 0.11 eV. HSE06 wasn't run in that cell, and its energies at those charges are given the same changes. Any other charge takes the change of the nearest one that was repeated.", "As the Fermi level rises through the gap, the defect's charge goes from +1 to −1. (+1/−1) lies 0.04 eV above the valence-band top and 0.39 eV below the conduction-band bottom. It takes more than one electron at once, but there the charge 0 lies 0.02 eV higher by a hydrogen-like estimate, so near that a negative U isn't shown.", "Counting from the valence-band top, the study from r²SCAN+rVV10's energies, in the same gap, has (0/−1) shallow, about 0.023 eV from the valence-band top by a hydrogen-like model.", "At a charge of −1, it has 4 In at 2.43 to 2.50 Å. At a charge of +1, it has 1 As at 1.89 Å and 1 In at 2.16 Å.", "In HSE06 some of the charge is in a band at a charge of 0, so that state is left out.", "The defect's own relaxation in HSE06 gained 0.01 eV at +1 and 0.01 eV at −1.", "A charge of 0 came out stable in r²SCAN, and here its energy is only an estimate, so the level that skips it may be false.", "The level (+1/−1) lies so near the valence-band top that the charge +1 may not be stable."], "on DD-RSH-CAM": ["Our DFT code then relaxed the perfect cell and three of the defect's structures in DD-RSH-CAM, on the same lattice but without dispersion forces. The perfect cell's atoms hardly moved. The valence-band top is the perfect cell's highest level, moved by DD-RSH-CAM's step from its k-point to the true top, and the gap of 0.5 eV is DD-RSH-CAM's by our DFT code. DD-RSH-CAM's share of exact exchange falls from 100% at short range to 8% at long range, which is the inverse of the crystal's electronic permittivity, and is half way between at 0.4 Å.", "At each structure's end our DFT code searched for a lower electronic state, with the net spin free. The atoms were held in that search, so it can miss a state that is lower only once they have moved. For the states that count it found none more than 0.03 eV lower.", "With r²SCAN+rVV10, VASP also relaxed the states that are stable or nearly so in a larger supercell, of 128 atoms whose images lie 17.2 Å apart, and corrected them likewise. That changed their energies by +0.26 eV at +1 and −0.02 eV at −1. In that cell they and the perfect crystal were last relaxed with four k-points in place of one, which by itself changed their energies by up to 0.11 eV. DD-RSH-CAM wasn't run in that cell, and its energies at those charges are given the same changes. Any other charge takes the change of the nearest one that was repeated.", "As the Fermi level rises through the gap, the defect's charge goes from +1 to −1. (+1/−1) lies 0.05 eV above the valence-band top and 0.49 eV below the conduction-band bottom. It takes more than one electron at once, but there the charge 0 lies 0.02 eV higher by a hydrogen-like estimate, so near that a negative U isn't shown.", "Counting from the valence-band top, the study from r²SCAN+rVV10's energies, in HSE06's gap of 0.4 eV, has (0/−1) shallow, about 0.023 eV from the valence-band top by a hydrogen-like model.", "At a charge of −1, it has 4 In at 2.42 to 2.50 Å. At a charge of +1, it has 1 As at 1.84 Å and 1 In at 2.13 Å.", "In DD-RSH-CAM some of the charge is in a band at a charge of 0, so that state is left out.", "The defect's own relaxation in DD-RSH-CAM gained 0.04 eV at +1 and 0.00 eV at −1.", "A charge of 0 came out stable in r²SCAN, and here its energy is only an estimate, so the level that skips it may be false.", "The level (+1/−1) lies so near the valence-band top that the charge +1 may not be stable."]}, "run_times": ["HSE06 single point, with a search for lower states, in our DFT code (54 atoms): 15 s on one H200.", "HSE06 relaxation, with a search for lower states, in our DFT code, 4 runs (54 to 55 atoms): 16 to 21 s each on one H200.", "HSE06 band edges of the host in our DFT code (2 atoms): 7 s on 16 vCPUs (AMD EPYC).", "DD-RSH-CAM single point, with a search for lower states, in our DFT code (54 atoms): 24 s on one H200.", "DD-RSH-CAM relaxation, with a search for lower states, in our DFT code, 4 runs (54 to 55 atoms): 14 to 35 s each on one H200.", "DD-RSH-CAM band edges of the host in our DFT code (2 atoms): 34 s on 16 vCPUs (Intel Xeon).", "HSE06 single point of a reference in our DFT code (2 atoms): 5 s on 8 vCPUs (AMD EPYC).", "r²SCAN+rVV10 single point, with a search for lower states, in our DFT code, 2 runs (54 to 55 atoms): 63 to 77 s each on 8 vCPUs (AMD EPYC).", "r²SCAN+rVV10 single point of a reference in our DFT code (2 atoms): 4 s on 8 vCPUs (AMD EPYC)."]}